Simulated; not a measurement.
{"formula": "PbAlO(BO3)", "space_group": "Pnma", "property": "formation and cohesive energy", "units": {"formation energy": "eV per atom", "cohesive energy": "eV per atom"}, "notes": ["The measured volume is a single paper's, mostly at room temperature, and other papers' can differ from it by 1 or 2%.", "These energies are for 0 K, without zero-point motion, and without spin–orbit coupling unless their method names it.", "The starting structure is a measured one from the Crystallography Open Database, with 28 atoms in the primitive cell.", "A method without structure_from relaxed the crystal itself. Its time sums all of its runs on this crystal, with any search of magnetic orders. A method with structure_from starts from that ground state, whose runs its time leaves out, and so does one with relaxed_again_from, which then relaxes the crystal by its own method. Runs on elements and free atoms, which many crystals share, are mostly left out too. Machines differ, so like runs' times can differ severalfold. K-points are counted before symmetry."], "calculated": {"the local density approximation": [{"method": "LDA", "program": "our DFT code", "notes": ["Its PAW files were made for PBE, and in tests two programs' LDA formation energies typically differed by 0.01 eV per atom, and by 0.02 in oxides."], "values": {"formation energy": -2.626}, "volume_above_measured_percent": -2.0, "vCPU_hours": 0.17, "longest_run": "Our DFT code, LDA relaxation (28 atoms, 36 k-points, 8 steps): 33 s on 4 vCPUs (AMD EPYC)"}], "GGAs": [{"method": "BLYP", "program": "our DFT code", "values": {"formation energy": -2.442}, "volume_above_measured_percent": 10.8, "vCPU_hours": 0.14, "longest_run": "Our DFT code, BLYP relaxation (28 atoms, 36 k-points, 8 steps): 33 s on 4 vCPUs (AMD EPYC)"}, {"method": "PBE", "program": "our DFT code", "values": {"formation energy": -2.298}, "volume_above_measured_percent": 6.7, "vCPU_hours": 0.12, "longest_run": "Our DFT code, PBE relaxation (28 atoms, 36 k-points, 8 steps): 32 s on 4 vCPUs (AMD EPYC)"}, {"method": "PBEsol", "program": "our DFT code", "values": {"formation energy": -2.368}, "volume_above_measured_percent": 1.9, "vCPU_hours": 0.17, "longest_run": "Our DFT code, PBEsol relaxation (28 atoms, 36 k-points, 6 steps): 29 s on 4 vCPUs (AMD EPYC)"}, {"method": "revPBE", "program": "our DFT code", "values": {"formation energy": -2.161}, "volume_above_measured_percent": 10.3, "vCPU_hours": 0.15, "longest_run": "Our DFT code, revPBE relaxation (28 atoms, 36 k-points, 8 steps): 35 s on 4 vCPUs (AMD EPYC)"}, {"method": "RPBE", "program": "our DFT code", "values": {"formation energy": -2.152}, "volume_above_measured_percent": 11.5, "vCPU_hours": 0.15, "longest_run": "Our DFT code, RPBE relaxation (28 atoms, 36 k-points, 9 steps): 34 s on 4 vCPUs (AMD EPYC)"}], "GGAs with dispersion forces": [{"method": "BEEF-vdW", "program": "VASP 6.6.1", "values": {"formation energy": -2.329}, "volume_above_measured_percent": 6.5}, {"method": "optB86b-vdW", "program": "VASP 6.6.1", "values": {"formation energy": -2.471}, "volume_above_measured_percent": 2.2}, {"method": "optB88-vdW", "program": "VASP 6.6.1", "values": {"formation energy": -2.558}, "volume_above_measured_percent": 2.9}, {"method": "PBE+D3", "program": "our DFT code", "values": {"formation energy": -2.351}, "volume_above_measured_percent": 2.6, "vCPU_hours": 0.12, "longest_run": "Our DFT code, PBE+D3 relaxation (28 atoms, 36 k-points, 8 steps): 27 s on 4 vCPUs (AMD EPYC)"}, {"method": "rev-vdW-DF2", "program": "VASP 6.6.1", "values": {"formation energy": -2.464}, "volume_above_measured_percent": 2.6}, {"method": "revPBE+D3", "program": "our DFT code", "values": {"formation energy": -2.269}, "volume_above_measured_percent": 2.1, "vCPU_hours": 0.14, "longest_run": "Our DFT code, revPBE+D3 relaxation (28 atoms, 36 k-points, 8 steps): 35 s on 4 vCPUs (AMD EPYC)"}, {"method": "rVV10", "program": "VASP 6.6.1", "values": {"formation energy": -2.477}, "volume_above_measured_percent": 4.1}, {"method": "vdW-DF-cx", "program": "VASP 6.6.1", "values": {"formation energy": -2.415}, "volume_above_measured_percent": 1.4}, {"method": "vdW-DF2", "program": "VASP 6.6.1", "values": {"formation energy": -2.596}, "volume_above_measured_percent": 9.0}, {"method": "vdW-DF3-opt2", "program": "VASP 6.6.1", "values": {"formation energy": -2.495}, "volume_above_measured_percent": 1.9}], "meta-GGAs": [{"method": "LAK", "program": "VASP 6.6.1", "values": {"formation energy": -2.542}, "volume_above_measured_percent": 4.3}, {"method": "MS2", "program": "VASP 6.6.1", "values": {"formation energy": -2.369}, "volume_above_measured_percent": 1.2}, {"method": "revTPSS", "program": "VASP 6.6.1", "notes": ["In our tests this functional took one or more elements, which it isn't run on, to energies that seem too low by over 0.1 eV per atom. A compound could do the same."], "values": {"formation energy": -2.334}, "volume_above_measured_percent": 2.3}, {"method": "r²SCAN", "program": "our DFT code", "values": {"formation energy": -2.533, "cohesive energy": 5.96}, "volume_above_measured_percent": 2.4, "vCPU_hours": 0.14, "longest_run": "Our DFT code, r²SCAN single point (28 atoms, 120 k-points): 23 s on 4 vCPUs (Intel Xeon 6975P-C)"}, {"method": "r²SCAN", "program": "VASP 6.6.1", "values": {"formation energy": -2.534, "cohesive energy": 5.93}, "volume_above_measured_percent": 2.2}, {"method": "r²SCAN+D3", "program": "our DFT code", "values": {"formation energy": -2.558}, "volume_above_measured_percent": 0.8, "vCPU_hours": 0.29, "longest_run": "Our DFT code, r²SCAN+D3 single point (28 atoms, 36 k-points, spin-polarised): 32 s on 4 vCPUs (AMD EPYC)"}, {"method": "r²SCAN+D4", "program": "our DFT code", "values": {"formation energy": -2.568}, "volume_above_measured_percent": 1.1, "vCPU_hours": 0.26, "longest_run": "Our DFT code, r²SCAN+D4 single point (28 atoms, 36 k-points, spin-polarised): 34 s on 4 vCPUs (AMD EPYC)"}, {"method": "r²SCAN+rVV10", "program": "our DFT code", "values": {"formation energy": -2.577, "cohesive energy": 6.08}, "volume_above_measured_percent": 0.6, "vCPU_hours": 0.26, "longest_run": "Our DFT code, r²SCAN+rVV10 single point with band energies (28 atoms, 36 k-points, bands at 21 k-points): 17 s on 16 vCPUs (Intel Xeon)"}, {"method": "SCAN", "program": "VASP 6.6.1", "values": {"formation energy": -2.528}, "volume_above_measured_percent": 1.2}, {"method": "r²SCAN+rVV10, corrected for spin–orbit coupling", "program": "our DFT code", "structure_from": "r²SCAN+rVV10", "spin_orbit_shift_from": {"formation energy": "r²SCAN+rVV10+SOC in our DFT code"}, "values": {"formation energy": -2.538}, "vCPU_hours": 0.2, "longest_run": "Our DFT code, r²SCAN+rVV10+SOC single point with band energies (28 atoms, 24 k-points, with a search for the band edges over many further k-points): 28 s on 16 vCPUs (Intel Xeon)"}, {"method": "r²SCAN, corrected for spin–orbit coupling", "program": "our DFT code", "structure_from": "r²SCAN", "spin_orbit_shift_from": {"formation energy": "r²SCAN+SOC in our DFT code"}, "values": {"formation energy": -2.493}, "vCPU_hours": 0.11, "longest_run": "Our DFT code, r²SCAN+SOC single point with band energies (28 atoms, 24 k-points, bands at 13 k-points): 29 s on 4 vCPUs (Intel Xeon 6975P-C)"}], "hybrid functionals": [{"method": "B3LYP", "program": "our DFT code", "values": {"formation energy": -2.56}, "volume_above_measured_percent": 6.7, "vCPU_hours": 0.6, "longest_run": "Our DFT code, B3LYP relaxation (28 atoms, 12 k-points, 8 steps): 61 s on 16 vCPUs (Intel Xeon)"}, {"method": "HSE06", "program": "our DFT code", "values": {"formation energy": -2.388}, "volume_above_measured_percent": 3.2, "vCPU_hours": 0.75, "longest_run": "Our DFT code, HSE06 single point with band energies (28 atoms, 16 k-points, bands at 2 k-points): 56 s on 16 vCPUs (Intel Xeon)"}, {"method": "HSE06+D3", "program": "our DFT code", "values": {"formation energy": -2.429}, "volume_above_measured_percent": -0.6, "vCPU_hours": 0.58, "longest_run": "Our DFT code, HSE06 single point with band energies (28 atoms, 24 k-points, bands at 2 k-points): 26 s on 16 vCPUs (AMD EPYC)"}, {"method": "HSEsol", "program": "our DFT code", "values": {"formation energy": -2.46}, "volume_above_measured_percent": 0.1, "vCPU_hours": 1.9, "longest_run": "Our DFT code, HSEsol relaxation (28 atoms, 12 k-points, 9 steps): 5.5 min on 16 vCPUs (Intel Xeon)"}, {"method": "PBE0", "program": "our DFT code", "values": {"formation energy": -2.404}, "volume_above_measured_percent": 3.1, "vCPU_hours": 0.59, "longest_run": "Our DFT code, PBE0 relaxation (28 atoms, 12 k-points, 7 steps): 42 s on 16 vCPUs (AMD EPYC)"}, {"method": "r²SCAN0", "program": "our DFT code", "values": {"formation energy": -2.566}, "volume_above_measured_percent": 0.8, "vCPU_hours": 0.71, "longest_run": "Our DFT code, r²SCAN0 relaxation (28 atoms, 12 k-points, 7 steps): 66 s on 16 vCPUs (Intel Xeon)"}, {"method": "r²SCANh", "program": "our DFT code", "values": {"formation energy": -2.546}, "volume_above_measured_percent": 1.8, "vCPU_hours": 0.35, "longest_run": "Our DFT code, r²SCAN single point with band energies (28 atoms, 36 k-points, bands at 56 k-points): 35 s on 4 vCPUs (Intel Xeon Platinum 8259CL)"}, {"method": "HSE06, corrected for spin–orbit coupling", "program": "our DFT code", "structure_from": "HSE06", "spin_orbit_shift_from": {"formation energy": "r²SCAN+SOC in our DFT code"}, "values": {"formation energy": -2.349}, "vCPU_hours": 1.7, "longest_run": "Our DFT code, HSE06+SOC single point with band energies (28 atoms, 3×3×3 k-mesh, bands at 3 k-points): 5.7 min on 16 vCPUs (Intel Xeon)"}]}, "without_a_value": [{"methods": ["AM05 in VASP"], "why": "It ran, and gave no value of this that we count. Its report says: Elemental O couldn't be calculated in AM05, so there is no formation energy."}, {"methods": ["OFR2 in VASP"], "why": "Our set-up doesn't run it."}]}